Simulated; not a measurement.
{"formula": "Cd2As2O7", "space_group": "C2/m", "property": "lattice thermal conductivity", "of": {"temperature_K": 300}, "method": {"name": "harmonic phonons by finite displacements in r²SCAN", "program": "Our DFT code for the forces and phonopy 4.13 for the interpolation, with our own scripts for the force constants and sums", "known_error": "In our tests of r²SCAN, 11 of 136 crystals with a measured structure had an imaginary mode, and in 7 crystals whose lowest mode was at 20i to 73i cm⁻¹, VASP's lay within 9 cm⁻¹ of it."}, "notes": ["Wavevectors q are in the reciprocal axes of the conventional cell. After ≡ comes the shortest equivalent one.", "The remaining notes are on the crystal's structure and ground state.", "A real form can lie above another if it is made at high pressure or temperature. DFT can also misrank two forms, as r²SCAN puts rutile above anatase, and hcp Co above bcc.", "The gap in r²SCAN is typically 20 to 30% too narrow, by our tests."], "caution": "The crystal's structure or ground state is in some doubt; see the notes after the results.", "structure": {"cell": {"a": 7, "b": 9.067, "c": 4.871, "beta": 101.73}, "sites": [["Cd", "4g", 0, 0.3039, 0], ["As", "4i", 0.227, 0, 0.41], ["O", "2c", 0, 0, 0.5], ["O", "4i", 0.3853, 0, 0.7168], ["O", "8j", 0.2355, 0.1544, 0.2236]], "relaxed_in": "r²SCAN", "starting_structure": "a measured one from the Crystallography Open Database"}, "values": {"conductivity_W_per_m_K": null}, "ground_state": {"method": "r²SCAN", "program": "our DFT code", "energy_above_hull_meV_per_atom": 7, "magnetic_order": "none"}, "notes_on_the_results": {"notes": ["No conductivity was calculated, since the Boltzmann equation needs every phonon to be real.", "There are imaginary modes at 6 of the 6 wavevectors that were calculated. The lowest calculated mode is 66i cm⁻¹ at q = (1, 0, 1/2) ≡ (0, 1, 1/2). It has 97% of its kinetic energy on O. O moves furthest. So the crystal would distort at 0 K, unless zero-point motion prevents it. Heat can make such a structure stable, which harmonic phonons can't show.", "The remaining notes are on the crystal's structure and ground state.", "The crystal lies 7 meV per atom above another structure of this formula, one built by analogy with a form of Cd₂V₂O₇, in space group P-1."]}, "run_times": {"this_property": ["Our DFT code, r²SCAN single point, 23 runs (11 atoms, 128 k-points): 16 to 21 s each on 4 vCPUs (AMD EPYC), summing to 7.3 min.", "Our DFT code, r²SCAN single point, 67 runs (22 atoms, 64 k-points): 9 to 16 s each on 16 vCPUs (AMD EPYC), summing to 14 min.", "Our DFT code, r²SCAN DFPT permittivity and Born charges with their ground state (11 atoms, 96 k-points, further k-points of its own for the field's response): 75 s on 4 vCPUs (Intel Xeon 6975P-C).", "phonopy, phonon spectrum and thermal properties from given force constants (11 atoms): 4 s on 4 vCPUs (AMD EPYC).", "phonopy, phonon density of states from given force constants (11 atoms): 2 s on 4 vCPUs (AMD EPYC).", "Together these used 4.3 vCPU-hours."]}}